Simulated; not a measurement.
{"formula": "Mg3In4", "space_group": "Cmmm", "property": "electric field gradients and quadrupole couplings", "method": {"name": "r²SCAN", "program": "dft", "known_error": "In our tests on 74 crystals, 83 quadrupole couplings of various elements lay typically 10% from the measured ones, and within 25% four times in five, though small ones can be far off."}, "notes": ["The gradients are for atoms at rest. Vzz is the tensor's principal value of largest size. A coupling is the size of eQVzz/h, for the isotope's tabulated quadrupole moment Q (Stone, IAEA, INDC(NDS)-0833, 2021). A site's number counts its element's sites in the structure's order.", "Spin–orbit coupling is left out, which can move the gradients at and beside In. In our tests it moved some heavy elements' by next to nothing, and Bi's in Bi₂Se₃ by over half."], "caution": "Some of these results are doubtful; see the notes after them.", "values": {"sites": {"Mg1": {"Vzz_1e21_V_per_m2": -0.15, "asymmetry": 0.15, "isotope": "25Mg", "quadrupole_coupling_size_MHz": 0.733, "highest_NQR_line_MHz": 0.219}, "Mg2": {"Vzz_1e21_V_per_m2": -0.19, "asymmetry": 0.14, "isotope": "25Mg", "quadrupole_coupling_size_MHz": 0.931, "highest_NQR_line_MHz": 0.278}, "In1": {"Vzz_1e21_V_per_m2": -3.18, "asymmetry": 0.25, "Vzz_axis": "along b", "isotope": "115In", "quadrupole_coupling_size_MHz": 59.4, "highest_NQR_line_MHz": 9.85}, "In2": {"Vzz_1e21_V_per_m2": -4.51, "asymmetry": 0.23, "Vzz_axis": "along b", "isotope": "115In", "quadrupole_coupling_size_MHz": 84.2, "highest_NQR_line_MHz": 14.0}}}, "structure": {"cell": {"a": 3.284, "b": 30.878, "c": 3.211}, "sites": [["Mg", "2a", 0, 0, 0], ["Mg", "4i", 0, 0.1394, 0], ["In", "4j", 0, 0.292, 0.5], ["In", "4j", 0, 0.4302, 0.5]], "relaxed_in": "r²SCAN", "starting_structure": "a guess, made by putting other elements into another crystal's structure, and relaxing or resizing it with learned potentials"}, "ground_state": {"method": "r²SCAN", "program": "dft", "energy_above_hull_meV_per_atom": 0, "magnetic_order": "none"}, "notes_on_the_results": {"notes": ["At In1, a coarser mesh of k-points changes the gradient by 8%.", "By Löwdin's projections, In1's p orbital along the axis of Vzz holds 0.85 electrons, and the two across it 0.73 each on average; In2's p orbital along the axis of Vzz holds 1.12 electrons, and the two across it 0.84 each on average. These counts move charge from anions to cations, so they compare only between sites with like neighbours, and to about 0.03 electron. In our tests such counts followed large changes of a gradient, but not always those of about 10%.", "At Mg1 and Mg2, a coarser mesh of k-points may change the gradient by up to a quarter, or by 0.04 × 10²¹ V/m² where it is small."]}, "run_times": {"this_property": ["r²SCAN single point with electric field gradients, 2 runs (7 atoms): 9 s (1,260 k-points) and 16 s (2,432 k-points) on 16 vCPUs (AMD EPYC).", "r²SCAN single point (7 atoms, 512 k-points): 25 s on 4 vCPUs (AMD EPYC).", "Together these used 8.3 vCPU-minutes."]}}